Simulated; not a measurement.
{"formula": "Ba2ZnTe2F2", "space_group": "P-4m2", "property": "band gap under pressure", "method": {"name": "r²SCAN+rVV10, from cells of slightly less and more volume with the shape and atoms relaxed, at 0 K", "program": "dft", "known_error": "In our tests of r²SCAN on nine mostly stiff crystals without moments, the gap's dE/d ln V was on average 1.0 eV from the measured one and its dE/dP 7 meV per GPa, though a soft crystal's error per GPa can be many times that."}, "notes": ["The slopes leave out spin–orbit coupling, which can change them.", "The remaining notes are on the crystal's structure and ground state.", "The gap in r²SCAN+rVV10 is typically 20 to 30% too narrow, by our tests.", "With spin–orbit coupling a gap in r²SCAN+rVV10 is usually too narrow, so it needn't be nearer the real one than the gap without."], "caution": "Some of these results are doubtful; see the notes after them.", "values": {"gap_slope_with_pressure_meV_per_GPa": null, "gap_slope_with_log_volume_eV": null, "least_direct_gap_slope_with_log_volume_eV": null, "hydrostatic_bulk_modulus_GPa": 45.3}, "structure": {"cell": {"a": 4.426, "c": 9.392}, "sites": [["Ba", "2g", 0, 0.5, 0.3457], ["Zn", "1a", 0, 0, 0], ["Te", "2g", 0, 0.5, 0.8381], ["F", "1c", 0.5, 0.5, 0.5], ["F", "1d", 0, 0, 0.5]], "relaxed_in": "r²SCAN+rVV10", "starting_structure": "a calculated one from the Open Quantum Materials Database"}, "ground_state": {"method": "r²SCAN+rVV10", "program": "dft", "energy_above_hull_meV_per_atom": 2, "band_gap_eV": 1.93, "band_gap_with_spin_orbit_eV": 1.7, "magnetic_order": "none"}, "notes_on_the_results": {"notes": ["With 2% less and more volume (steps of 0.02 in ln V), and the shape and atoms relaxed, the pressure changes by +0.94 and −0.87 GPa, which is a bulk modulus of 45.3 GPa. Each 1% of volume changes a by 0.19% and c by 0.63%.", "The r²SCAN+rVV10 gap changes by +4 meV when squeezed and by −12 meV when stretched. Those make no single slope. The squeezed side alone gives a dE/d ln V of −0.20 eV and the stretched side −0.60, and neither counts as a result.", "The least direct gap changes by +4 meV when squeezed and by −12 meV when stretched. Those make no single slope. The squeezed side alone gives a dE/d ln V of −0.20 eV and the stretched side −0.60, and neither counts as a result."]}, "run_times": {"this_property": ["r²SCAN+rVV10 relaxation in a fixed cell, 7 runs (7 atoms, 196 k-points): from 13 s (1 step) to 19 s (3 steps) on 4 vCPUs (AMD EPYC), summing to 1.8 min.", "r²SCAN+rVV10 single point with band energies, 3 runs (7 atoms, 75 k-points, bands at 30 k-points): 10 to 11 s each on 4 vCPUs (AMD EPYC), summing to 32 s.", "Together these used 9.5 vCPU-minutes."]}}